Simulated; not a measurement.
{"formula": "Rb3TiCl6", "space_group": "C2/c", "property": "electronic permittivity and Born charges", "method": {"name": "HSE06 perturbation theory, with the ions held, on the structure from r²SCAN+U+rVV10 (U = 1.4 eV on Ti), in its magnetic order", "program": "dft", "known_error": "In our tests of HSE06 on 15 magnetic insulators, beside four in which it gave no value or didn't finish, the electronic permittivity was typically 6% from the measured one, and no crystal's mean error was much over 10%, except in two compounds of Eu, whose values were 20 and 51% too high."}, "notes": ["The indices and the reflectance, at normal incidence, hold well below the gap and above the vibrations, and the polarisability is by Clausius and Mossotti's relation. A single permittivity is a mean over directions, and the single index and the reflectance follow from the mean electronic permittivity. The principal indices are listed lowest first, and the birefringence is their spread.", "Tensors have x along a and y in the plane of a and b, and a Born tensor is that of the atom at its site's listed position, with a row for each direction of the field. An element's sites are numbered in the structure's order.", "The structure's stability wasn't tested in HSE06.", "The remaining notes are on the crystal's structure and ground state.", "In our tests on five chlorides and bromides, the gap in r²SCAN with a U was up to 1.5 eV too narrow.", "r²SCAN+U+rVV10 can choose the wrong magnetic order, or give one to a crystal that really has none.", "A U can give moments to a compound with one d electron that really has none, as it does the metal SrVO₃, and VO₂, whose ions really pair."], "caution": "The crystal's structure or ground state is in some doubt; see the notes after the results.", "structure": {"cell": {"a": 25.073, "b": 7.639, "c": 12.23, "beta": 100.02}, "sites": [["Rb", "8f", 0.0508, 0.2541, 0.9311], ["Rb", "8f", 0.1543, 0.3173, 0.6463], ["Rb", "8f", 0.1616, 0.188, 0.2975], ["Ti", "4c", 0.25, 0.25, 0], ["Ti", "4e", 0, 0.215, 0.25], ["Cl", "8f", 0.0564, 0.2194, 0.429], ["Cl", "8f", 0.0555, 0.4449, 0.1823], ["Cl", "8f", 0.0565, 0.0211, 0.6905], ["Cl", "8f", 0.1743, 0.4434, 0.9215], ["Cl", "8f", 0.1815, 0.0444, 0.034], ["Cl", "8f", 0.2498, 0.1163, 0.8166]], "relaxed_in": "r²SCAN+U+rVV10 (U = 1.4 eV on Ti)", "starting_structure": "a calculated one from the Materials Cloud three-dimensional crystals database, as copied in the data set Massive Atomic Diversity"}, "values": {"electronic_permittivity": 2.71, "refractive_index": 1.64, "principal_refractive_indices": [1.639, 1.643, 1.653], "birefringence": 0.014, "reflectance_below_the_gap": 0.059, "electronic_polarisability_Å3_per_formula_unit": 25.0, "electronic_permittivity_tensor": [[2.72, 0, 0.01], [0, 2.69, 0], [0.01, 0, 2.71]], "born_charges_e": [{"site": "Rb1", "mean": 1.25, "tensor": [[1.23, 0.03, -0.02], [0.03, 1.27, 0.03], [-0.04, 0.04, 1.27]]}, {"site": "Rb2", "mean": 1.31, "tensor": [[1.31, 0.01, 0.06], [0.03, 1.33, 0.01], [0.07, 0.01, 1.3]]}, {"site": "Rb3", "mean": 1.22, "tensor": [[1.36, -0.02, -0.02], [-0.06, 1.19, -0.04], [-0.03, -0.03, 1.11]]}, {"site": "Ti1", "mean": 3.23, "tensor": [[3.52, 0.29, -0.06], [0.25, 3.19, -0.05], [-0.01, -0.11, 2.97]]}, {"site": "Ti2", "mean": 3.14, "tensor": [[2.98, 0, 0.33], [0, 2.93, 0], [0.28, 0, 3.51]]}, {"site": "Cl1", "mean": -1.19, "tensor": [[-1.08, -0.02, -0.47], [0, -0.72, 0.01], [-0.49, -0.06, -1.75]]}, {"site": "Cl2", "mean": -1.16, "tensor": [[-1.24, -0.46, 0.18], [-0.49, -1.32, 0.22], [0.19, 0.23, -0.92]]}, {"site": "Cl3", "mean": -1.14, "tensor": [[-1.23, -0.41, 0.09], [-0.41, -1.29, 0.18], [0.14, 0.23, -0.91]]}, {"site": "Cl4", "mean": -1.16, "tensor": [[-1.27, 0.44, -0.26], [0.44, -1.23, 0.27], [-0.27, 0.3, -0.99]]}, {"site": "Cl5", "mean": -1.19, "tensor": [[-1.39, -0.65, 0.19], [-0.62, -1.33, 0.13], [0.16, 0.14, -0.86]]}, {"site": "Cl6", "mean": -1.12, "tensor": [[-0.92, 0.02, 0.13], [0.02, -0.95, -0.34], [0.12, -0.33, -1.49]]}]}, "ground_state": {"method": "r²SCAN+U+rVV10", "program": "dft", "energy_above_hull_meV_per_atom": 0, "magnetic_order": "ferromagnetic", "kind_of_order_is_decided_in_this_method": false}, "notes_on_the_results": {"notes": ["The remaining notes are on the crystal's structure and ground state.", "The magnetic order is undecided, since the lowest states are too close to rank with confidence.", "The gap depends on the order: in r²SCAN+U+rVV10 and on the same k-points, another state, with opposed spins and no net moment, has a gap that is 0.08 eV wider."]}, "run_times": {"this_property": ["HSE06 single point (40 atoms, 6 k-points, spin-polarised): 81 min on 16 vCPUs (Intel Xeon).", "HSE06 DFPT permittivity and Born charges with their ground state (40 atoms, 6 k-points, further k-points of its own for the field's response, spin-polarised): 30 min on 32 vCPUs (Intel Xeon).", "Together these used 37 vCPU-hours."]}}